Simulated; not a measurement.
{"formula": "CdS", "space_group": "P6_3mc", "property": "the gap in a hybrid made for molecules, with unscreened exchange at long range", "method": {"name": "a long-range corrected hybrid, starting from the crystal as relaxed in r²SCAN+rVV10", "program": "dft", "settings": {"hybrid": "CAM-B3LYP"}, "run_in": "CAM-B3LYP", "as_run": ["The DFT code calculated the crystal as relaxed in r²SCAN+rVV10, with no atom moved, in CAM-B3LYP, which has 19% exact exchange at short range and 65% at long range, with parameters fitted to molecules."], "in_general": "CAM-B3LYP (Yanai et al., 2004) and LC-ωPBE (Vydrov and Scuseria, 2006) lack a crystal's screening. Spin–orbit coupling and zero-point motion are left out. Allowing for those, in our tests CAM-B3LYP's gaps were 1 to 3 eV too wide in semiconductors and main-group oxides, and LC-ωPBE's 4 to 5, reaching 5 and 7 with partly filled d shells. CAM-B3LYP was within about 1 eV in alkali halides and alkaline-earth fluorides. The DFT code gives the levels and the moments. Our own scripts find the band edges, taking levels between the k-mesh's points from a like hybrid of shorter range."}, "notes": ["The DFT code calculated the crystal as relaxed in r²SCAN+rVV10, with no atom moved, in CAM-B3LYP, which has 19% exact exchange at short range and 65% at long range, with parameters fitted to molecules."], "values": {"band_gap_by_CAM-B3LYP_in_eV": 4.8}, "structure": {"cell": {"a": 4.146, "c": 6.731}, "sites": [["Cd", "2b", "1/3", "2/3", 0], ["S", "2b", "1/3", "2/3", 0.3773]], "relaxed_in": "r²SCAN+rVV10", "starting_structure": "a measured one from the Crystallography Open Database"}, "notes_on_the_results": {"notes": ["Band gap (CAM-B3LYP): 4.80 eV, direct, at Γ. r²SCAN+rVV10's own gap is 1.61 eV, and direct."]}, "run_times": {"this_calculation": ["CAM-B3LYP single point (4 atoms, 144 k-points): 25 s on 16 vCPUs (Intel Xeon)."]}}